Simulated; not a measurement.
{"formula": "Sr2CuZn2P3", "space_group": "P6_3/mmc", "property": "phonon spectrum", "method": {"name": "harmonic phonons by finite displacements in r²SCAN", "program": "The DFT code for the forces and phonopy 4.13 for the interpolation, with our own scripts for the force constants and sums", "known_error": "In our tests of r²SCAN on insulators without moments, the highest optical frequency at Γ, without any longitudinal shift, was typically 1.3% from the measured one (91 crystals) and the entropy at 298 K 1.2% (62), with nine in ten within about 6 and 4%, but one soft polar mode was 30% too low."}, "notes": ["The force constants are from frozen waves at 4 distinct wavevectors, on a superlattice that is at least 8 Å across.", "The LO–TO splitting is from Born charges and ε∞ found by perturbation theory with r²SCAN.", "The optical frequencies at Γ are without the shift of the longitudinal modes.", "On a superlattice under 10 Å across the displacements may be off by 5% or more, since it has few of the long waves on which they rest.", "The sums over the modes are given whether or not the crystal survives to each temperature, and leave out anharmonicity and thermal expansion.", "An instability between the calculated wavevectors could be missed, as could a weak one to a uniform strain.", "The Debye temperature is that of a Debye spectrum with the same mean frequency, and can lie far from the usual one, which rests on the sound waves.", "The dispersion's lines are in the reciprocal axes of the conventional cell, and run from Γ up to the wave that doubles the primitive cell. A point with * is interpolated, which is least sure for the lowest branches, and can make a real mode imaginary. At ζ = 0 the longitudinal modes have their shift for that direction. On a superlattice under 10 Å across, a low mode with * can be off by half or more, as one was in our test of HfVGe."], "caution": "The crystal's structure or ground state is in some doubt; see the notes after the results.", "structure": {"cell": {"a": 4.092, "c": 22.682}, "sites": [["Sr", "4e", 0, 0, 0.1564], ["Cu", "2c", "1/3", "2/3", 0.25], ["Zn", "4f", "1/3", "2/3", 0.5405], ["P", "2d", "1/3", "2/3", 0.75], ["P", "4f", "1/3", "2/3", 0.0701]], "relaxed_in": "r²SCAN", "starting_structure": "a calculated one, made by putting other elements into a structure from the Materials Project or the Crystallography Open Database and relaxing it with the learned potential PET-OMat"}, "values": {"has_imaginary_modes": false, "highest_frequency_cm-1": 316, "optical_frequencies_at_gamma_cm-1": [37, 37, 46, 46, 67, 67, 71, 75, 82, 82, 90, 90, 111, 111, 113, 113, 116, 130, 130, 130, 130, 133, 135, 157, 160, 163, 182, 204, 249, 255, 255, 255, 255, 264, 264, 264, 264, 269, 269, 269, 269, 269, 298, 307, 308], "highest_longitudinal_frequency_at_gamma_cm-1": 309, "frequencies_at_zone_boundary_cm-1": {"A": [21, 21, 21, 21, 38, 38, 58, 58, 58, 58, 87, 87, 87, 87, 102, 102, 112, 112, 112, 112, 130, 130, 130, 130, 134, 134, 158, 158, 176, 176, 250, 250, 255, 255, 255, 255, 264, 264, 264, 264, 269, 269, 269, 269, 298, 298, 308, 308], "M": [85, 86, 93, 96, 102, 106, 106, 107, 107, 108, 109, 112, 112, 115, 117, 118, 122, 123, 123, 123, 136, 139, 146, 149, 159, 159, 169, 173, 178, 182, 184, 185, 247, 248, 264, 264, 266, 266, 277, 277, 291, 291, 306, 306, 312, 312, 316, 316], "L": [86, 86, 95, 95, 103, 103, 106, 106, 109, 109, 109, 109, 115, 115, 117, 117, 123, 123, 123, 123, 137, 137, 148, 148, 159, 159, 171, 171, 180, 180, 185, 185, 248, 248, 264, 264, 266, 266, 277, 277, 291, 291, 306, 306, 312, 312, 316, 316]}, "dispersion_cm-1": {"(ζ, 0, 0)": {"ζ = 0": [0, 0, 0, 37, 37, 46, 46, 67, 67, 71, 75, 82, 82, 90, 90, 111, 111, 113, 113, 116, 129, 130, 130, 133, 134, 135, 157, 160, 163, 182, 204, 249, 255, 255, 255, 264, 264, 264, 264, 266, 269, 269, 269, 269, 298, 307, 308, 309], "ζ = 1/4*": [66, 69, 72, 74, 78, 80, 91, 92, 93, 100, 104, 110, 112, 114, 117, 121, 124, 126, 126, 129, 130, 131, 133, 139, 141, 144, 150, 155, 158, 166, 197, 200, 237, 238, 260, 260, 270, 270, 276, 276, 280, 280, 289, 294, 300, 307, 308, 312], "ζ = 1/2": [85, 86, 93, 96, 102, 106, 106, 107, 107, 108, 109, 112, 112, 115, 117, 118, 122, 123, 123, 123, 136, 139, 146, 149, 159, 159, 169, 173, 178, 182, 184, 185, 247, 248, 264, 264, 266, 266, 277, 277, 291, 291, 306, 306, 312, 312, 316, 316]}, "(ζ, ζ, 0)": {"ζ = 0": [0, 0, 0, 37, 37, 46, 46, 67, 67, 71, 75, 82, 82, 90, 90, 111, 111, 113, 113, 116, 129, 130, 130, 133, 134, 135, 157, 160, 163, 182, 204, 249, 255, 255, 255, 264, 264, 264, 264, 266, 269, 269, 269, 269, 298, 307, 308, 309], "ζ = 1/3*": [102, 102, 106, 107, 107, 107, 108, 108, 111, 111, 117, 117, 121, 121, 124, 124, 129, 129, 139, 140, 141, 141, 144, 144, 160, 160, 164, 164, 169, 169, 181, 181, 253, 253, 254, 254, 288, 288, 292, 292, 293, 293, 300, 300, 301, 301, 311, 312], "ζ = 1/2": [85, 86, 93, 96, 102, 106, 106, 107, 107, 108, 109, 112, 112, 115, 117, 118, 122, 123, 123, 123, 136, 139, 146, 149, 159, 159, 169, 173, 178, 182, 184, 185, 247, 248, 264, 264, 266, 266, 277, 277, 291, 291, 306, 306, 312, 312, 316, 316]}, "(0, 0, ζ)": {"ζ = 0": [0, 0, 0, 37, 37, 46, 46, 67, 67, 71, 75, 82, 82, 90, 90, 111, 111, 113, 113, 116, 129, 129, 130, 130, 133, 135, 157, 163, 167, 182, 249, 251, 255, 255, 255, 255, 264, 264, 264, 264, 269, 269, 269, 269, 298, 298, 307, 308], "ζ = 1/4*": [11, 11, 19, 31, 31, 51, 51, 56, 64, 64, 84, 84, 89, 89, 89, 111, 111, 112, 113, 113, 130, 130, 130, 130, 133, 134, 157, 160, 171, 180, 249, 251, 255, 255, 255, 255, 264, 264, 264, 264, 269, 269, 269, 269, 298, 298, 307, 308], "ζ = 1/2": [21, 21, 21, 21, 38, 38, 58, 58, 58, 58, 87, 87, 87, 87, 102, 102, 112, 112, 112, 112, 130, 130, 130, 130, 134, 134, 158, 158, 176, 176, 250, 250, 255, 255, 255, 255, 264, 264, 264, 264, 269, 269, 269, 269, 298, 298, 308, 308]}}, "density_of_states": {"bin_width_cm-1": 20, "percent_of_modes": [0, 0, 1, 3, 9, 18, 16, 8, 6, 3, 1, 1, 4, 11, 7, 10]}, "mean_frequency_cm-1": 177, "mean_frequency_by_element_cm-1": {"Sr": 123, "Cu": 142, "Zn": 133, "P": 254}, "debye_temperature_of_the_mean_frequency_K": 340, "widest_gap_cm-1": 0, "zero_point_energy_meV_per_atom": 32.9, "vibrational_free_energy_meV_per_atom": {"50 K": 33, "100 K": 29, "200 K": 11, "298 K": -17, "600 K": -148, "1000 K": -380}, "vibrational_entropy_J_per_K_mol_atoms": {"50 K": 2.9, "100 K": 10.5, "200 K": 23.4, "298 K": 32.4, "600 K": 49.2, "1000 K": 61.8}, "isochoric_heat_capacity_J_per_K_mol_atoms": {"50 K": 6.8, "100 K": 15.2, "200 K": 21.5, "298 K": 23.2, "600 K": 24.5, "1000 K": 24.8}, "isochoric_specific_heat_at_298_K_J_per_g_K": 0.402, "mean_on_site_force_constant_N_per_m": {"Sr": 85, "Cu": 84, "Zn": 79, "P": 125}, "rms_displacement_along_one_axis_at_298_K_Å": {"Sr": 0.086, "Cu": 0.089, "Zn": 0.097, "P": 0.082}, "rms_displacement_along_one_axis_at_0_K_Å": {"Sr": 0.041, "Cu": 0.045, "Zn": 0.047, "P": 0.05}, "rms_displacement_by_axis_at_298_K_Å": {"Sr": {"c": 0.086, "perpendicular to c": 0.086}, "Cu": {"c": 0.092, "perpendicular to c": 0.088}, "Zn": {"c": 0.098, "perpendicular to c": 0.096}, "P": {"c": 0.087, "perpendicular to c": 0.08}}}, "ground_state": {"method": "r²SCAN", "program": "dft", "energy_above_hull_meV_per_atom": 0, "magnetic_order": "none"}, "notes_on_the_results": {"notes": ["The zone's boundary is listed only where a wave doubles the cell. The softest mode there has 38% of its kinetic energy on Sr, 28% on Zn, 20% on P and 14% on Cu, and moves the atoms mostly perpendicular to c.", "The spectrum has no gap wider than 6 cm⁻¹.", "The remaining notes are on the crystal's structure and ground state.", "In r²SCAN, a gap as narrow as this crystal's is often half the real one, or less."]}, "run_times": {"this_property": ["r²SCAN single point (16 atoms, 200 k-points): 28 s on 4 vCPUs (AMD EPYC).", "r²SCAN single point, 30 runs: from 23 s (16 atoms, 200 k-points) to 93 s (32 atoms, 100 k-points) on 16 vCPUs (AMD EPYC), summing to 25 min.", "r²SCAN DFPT permittivity and Born charges with their ground state (16 atoms, 162 k-points, 392-point k-mesh for the density and further k-points of its own for the field's response): 92 s on 16 vCPUs (AMD EPYC).", "phonopy, phonon spectrum and thermal properties from given force constants (16 atoms): 4 s on 4 vCPUs (AMD EPYC).", "phonopy, phonon density of states from given force constants (16 atoms): 3 s on 4 vCPUs (AMD EPYC).", "phonopy, phonon dispersion from given force constants (16 atoms): 2 s on 4 vCPUs (AMD EPYC).", "Together these used 7.1 vCPU-hours."]}}